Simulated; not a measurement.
{"formula": "MoOF4", "space_group": "P2_1/c", "property": "spin–orbit splittings at the band edges", "method": {"name": "r²SCAN with spin–orbit coupling", "program": "dft", "known_error": "In our tests on 11 semiconductors with no atom heavier than tellurium, r²SCAN's split-off energies were typically 5% under the measured ones (in Carrier and Wei, arXiv:cond-mat/0403409), while its gaps are usually too narrow, and its spin splittings have had only one test against measurement (Sakano et al., arXiv:1205.3005)."}, "notes": ["The bands, and so the gap, were made self-consistent with spin–orbit coupling, with no atom moved.", "The crystal has an inversion, which with time reversal keeps every level twofold, so no band's spins are split.", "Coordinates of k are in the reciprocal axes of the conventional cell.", "The remaining notes are on the crystal's structure and ground state.", "In a wide-gap oxide of Ti, V, Nb, Ta, Mo or W, the gap in r²SCAN+rVV10 is typically 0 to 15% below the measured edge of absorption, by our tests."], "structure": {"cell": {"a": 5.364, "b": 16.391, "c": 7.669, "beta": 92.29}, "sites": [["Mo", "4e", 0.2334, 0.1087, 0.0928], ["Mo", "4e", 0.241, 0.6429, 0.0108], ["O", "4e", 0.0624, 0.6399, 0.8307], ["O", "4e", 0.3853, 0.0717, 0.9277], ["F", "4e", 0.0124, 0.1613, 0.3202], ["F", "4e", 0.0889, 0.582, 0.4723], ["F", "4e", 0.1926, 0.2158, 0.0279], ["F", "4e", 0.2305, 0.5375, 0.0917], ["F", "4e", 0.2496, 0.0241, 0.2503], ["F", "4e", 0.3007, 0.753, 0.0377], ["F", "4e", 0.4505, 0.1271, 0.5757], ["F", "4e", 0.5099, 0.1506, 0.2349]], "relaxed_in": "r²SCAN+rVV10", "starting_structure": "a measured one from the Crystallography Open Database"}, "values": {"r²SCAN_gap_without_the_coupling_eV": 4.24, "r²SCAN_gap_with_the_coupling_eV": 4.23, "valence_top_at": "near k = (0.29, 0, −0.25)", "conduction_bottom_at": "near k = (0.12, 0, 0.42)", "valence_spin_splitting_meV": 0, "valence_spin_splitting_coefficient_α_eV_Å": 0, "conduction_spin_splitting_meV": 0, "conduction_spin_splitting_coefficient_α_eV_Å": 0}, "ground_state": {"method": "r²SCAN+rVV10", "program": "dft", "energy_above_hull_meV_per_atom": 0, "magnetic_order": "none"}, "notes_on_the_results": {"notes": ["Without the coupling, neither edge is a threefold level that lies clear of the other bands, so no split-off energy is given.", "The remaining notes are on the crystal's structure and ground state.", "Its volume ends 8% smaller than in the measured structure from which it began. The calculation leaves out thermal and zero-point expansion."]}, "run_times": {"this_property": ["r²SCAN single point, 2 runs (48 atoms): 10 s (18 k-points) and 27 s (64 k-points) on 16 vCPUs (AMD EPYC).", "r²SCAN single point with band energies, 2 runs (48 atoms, 18 k-points): 34 s (bands at 53 k-points) and 45 s (bands at 45 k-points) on 16 vCPUs (AMD EPYC).", "r²SCAN+SOC single point with band energies (48 atoms, 18 k-points, with a search for the band edges over many further k-points): 55 s on 16 vCPUs (AMD EPYC).", "Together these used 46 vCPU-minutes."]}}